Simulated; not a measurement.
{"formula": "YCo2", "space_group": "Fd-3m", "property": "Raman spectrum", "method": {"name": "harmonic modes at Γ, from force constants by displacements in r²SCAN", "program": "The DFT code, with our own scripts for the modes and their symmetries", "known_error": "In our tests on 8 metals, half of 23 measured Raman lines were met within 2.1%, but three were 13 to 15% off."}, "notes": ["The lines' areas aren't calculated.", "Scattering by magnons is left out.", "The k-points can move a metal's low modes far: in our tests a denser mesh raised one by half in one metal, and made a large imaginary one real in another.", "Wavevectors q are in the reciprocal axes of the conventional cell.", "The remaining notes are on the crystal's structure and ground state.", "r²SCAN puts the magnetic metals Cr, Fe and Co too low in energy beside many of their compounds, so one that has been made can seem unstable, most of all where that element is among its competing phases.", "r²SCAN can give a metal moments that are too large, or that the real one lacks, and can choose the wrong order."], "caution": "Some of these results are doubtful; see the notes after them.", "values": {"lines_allowed_by_symmetry": 1, "strongest_line_cm-1": 177, "strongest_line_percent_of_area": null, "strongest_line_efficiency_1e-9_per_cm_per_sr": null, "total_efficiency_1e-9_per_cm_per_sr": null, "lines": [{"frequency_cm-1": 177, "symmetry": "T2g", "kinetic_energy_and_motion": "Y 100%"}], "optical_modes_by_where_symmetry_allows_them": {"Raman": "T2g", "infrared": "2T1u", "neither Raman nor infrared": "A2u + Eu + T2u"}}, "structure": {"origin_choice": 2, "cell": {"a": 7.174}, "sites": [["Y", "8a", 0.125, 0.125, 0.125], ["Co", "16d", 0.5, 0.5, 0.5]], "relaxed_in": "r²SCAN", "starting_structure": "a measured one from the Crystallography Open Database"}, "ground_state": {"method": "r²SCAN", "program": "dft", "energy_above_hull_meV_per_atom": 51, "magnetic_order": "ferromagnetic"}, "notes_on_the_results": {"notes": ["In r²SCAN the crystal has no gap, so any laser would be in resonance.", "Its harmonic spectrum, by frozen waves, leaves it unsettled whether any mode is imaginary. The lowest came out at 20i cm⁻¹ at q = (1/4, 1/4, 0)."]}, "run_times": {"this_property": ["r²SCAN finite-difference Γ-point phonons with their ground state (6 atoms, 1,024 k-points, spin-polarised): 2.2 min on 16 vCPUs (Intel Xeon)."]}}